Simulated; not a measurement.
{"molecule": "Sc(OMe)2", "what": "How dimethoxoscandium ionises, takes up an electron and breaks into ions, in the gas", "formula": "C2H6O2Sc", "ligands": {"OMe": "methoxo"}, "about": "Each species is calculated as one molecule in vacuum, in its lowest form found. Molecules are chosen to fill series, and some have never been made.", "series": ["The ions of M(OMe)2, in the gas", "The ions of ScX2, in the gas", "The ions of Sc(OMe)ₙ, in the gas", "Ions by the loss of OMe from M(OMe)2, in the gas", "Ions by the loss of X from ScX2, in the gas", "Ions by the loss of OMe from Sc(OMe)ₙ, in the gas"], "method": {"program": "PySCF 2.15.1, with density fitting. Our own code converges most of its orbitals, by direct minimisation, moves the atoms, and does some of its sums in a faster order.", "structures": "Relaxed in ωB97X-D3(BJ) and def2-TZVP (def2-SVP on C and H past 12 atoms), with core potentials beyond Kr, and with diffuse s and p functions for an anion. Differences of its forces gave the harmonic vibrations. Hirshfeld's charges and spins rest on spherical, spin-restricted Hartree–Fock atoms in their ground configurations, with fractional fillings.", "search": "A neutral's shapes, conformers and spins were searched with the learned potential OrbMol-v2, and then with DFT. Each ion was relaxed in its likely spins, first in def2-SVP, from the neutral's structure, from forms that the potential proposed and, with up to 8 atoms, from stretched and bent ones. It's the lowest form that any start reached, even if its bonds changed. Other isomers weren't searched for, and may lie lower.", "energies": "Differences of single points on those structures, with all electrons and scalar relativity (X2C), in x2c-TZVPPall with diffuse s, p and d functions (on H, x2c-TZVPall with a diffuse s). Each electronic state is the lowest found in ωB97X-D3(BJ), and the other methods start from it. Open shells are unrestricted, and so is a singlet where that was found to lower it. The main method is ωB97M-V, whose VV10 term is added after convergence, and B2GP-PLYP is a double hybrid. Each species has the spin that is lowest in ωB97M-V, unless all three other functionals put another lower. PBE0, and r²SCAN more so, tend to spread a hole or an extra electron too widely, which makes such ions too stable. An anion counts only if it holds its electron, in ωB97M-V and at its own structure, since the energy of one that doesn't depends on the basis.", "CCSD(T)": "On BHandHLYP's determinant of the same state, in x2c-QZVPPall with diffuse s to f functions (on H, x2c-TZVPPall with diffuse s and p). The empty orbitals are cut to the natural ones with fillings over about 10⁻⁴, and MP2 adds the rest. The valence is correlated, with the outer core of groups 1 to 12 and the filled d shell of groups 13 and 14. It isn't extrapolated to a complete basis.", "shared_terms": "Every method's value includes the same spin–orbit shift, from two-component X2C with Boettger's screening, in a split-valence basis, with 30% exact and 70% non-collinear Slater exchange, whose spin part is scaled where a transition metal's spin would otherwise change. In tests that scaling itself lowered a state by up to 0.14 eV (2% of an ionisation energy), and which states had it isn't recorded. The shift can also miss much of a degenerate level's lowering, which matters most in small radicals of heavy metals. Adiabatic values and thresholds are for 0 K, with the same unscaled zero-point energies. Vertical ones have none. An affinity is positive where the anion lies below the neutral.", "neutrals_whose_search_was_refined_in_PBE0-D3(BJ)_in_dft": ["Sc(OMe)2", "OCH3"]}, "checks_against_measurements": ["On 24 measured vertical ionisation energies of transition metals' compounds (d⁰ and d¹⁰ halides and oxides, metallocenes and two carbonyls), ωB97M-V is off by a mean of 0.22 eV (2.3%), which passes the limit of 5% that was set beforehand, as do its trends. It had no case like this one, so this counts as unchecked.", "On 23 measured adiabatic ionisation energies of transition metals' compounds (small oxides, carbonyls, Cp compounds and three monofluorides), ωB97M-V is off by a mean of 0.22 eV (2.9%), which passes the limit of 5% that was set beforehand, as do its trends. It had no case like this one, so this counts as unchecked.", "On 36 measured adiabatic electron affinities of transition metals' compounds (mostly oxides and carbonyls, with only two halides), ωB97M-V is off by a mean of 0.20 eV (9.8%), which passes the limit of 12% that was set beforehand, as do its trends. It had no case like this one, so this counts as unchecked.", "On 14 measured vertical detachment energies (two thirds of them of metal halides' closed-shell anions), ωB97M-V is off by a mean of 0.13 eV (2.7%), but that is too few to judge. It gave no value for 1 more. Its mean signed error is -2.0%, and its largest is 0.22 eV. Its differences between related molecules are 17% off, and 5 of the 5 that are clearly not zero have the right sign. The other methods' mean errors are PBE0-D3(BJ) 11.1% on 14, r²SCAN-D4 15.0% on 14, B2GP-PLYP-D3(BJ) 5.4% on 14, CCSD(T) 1.2% on 14.", "On 16 measured thresholds of dissociative ionisation (of halomethanes, three hydrides and three carbonyls), ωB97M-V is off by a mean of 0.25 eV (2.1%), which passes the limit of 3% that was set beforehand, as do its trends. It had no case like this one, so this counts as unchecked.", "Vertical affinities and the other thresholds have no check of their own."], "check_of_the_search": "120 of these molecules, of up to 25 atoms, were drawn at random and calculated again from other starts, with twice the search. Of 63 main-group ones, 59 kept their ionisation energies and adiabatic affinity within 0.05 eV (about 0.5% of an ionisation energy), and in 1 a value changed by over 0.2 eV or only one search found the ion. Of 57 with a transition metal, 54 kept their ionisation energies and adiabatic affinity within 0.05 eV (about 0.5% of an ionisation energy), and in none a value changed by over 0.2 eV or only one search found the ion.", "check_in_a_second_code": "Psi4 1.11 repeated ωB97M-V's single points for 56 small molecules drawn at random, from its own first guess and with no search for the electronic state. Of 99 adiabatic ionisation energies and affinities, 88 agree within 0.02 eV (about 0.2% of an ionisation energy, or 1% of an affinity), and 9 differ by over 0.1 eV. In 8 of those Psi4's total energies are the higher, as they would be if it stopped in a higher state. The median difference is 0.3 meV. ", "doubts": ["Some of these results are doubtful; see the notes after them."], "ionisation": {"vertical_ionisation_energy": {"eV": {"ωB97M-V": 5.78, "PBE0-D3(BJ)": 5.81, "r²SCAN-D4": 5.69, "B2GP-PLYP-D3(BJ)": 5.79, "CCSD(T)": 5.85}, "agreement": "They agree on its sign, and span 0.16 eV (3% of ωB97M-V's).", "of_which_eV": {"spin–orbit": 0.0}}, "adiabatic_ionisation_energy": {"eV": {"ωB97M-V": 5.68, "PBE0-D3(BJ)": 5.7, "r²SCAN-D4": 5.6, "B2GP-PLYP-D3(BJ)": 5.71, "CCSD(T)": 5.75}, "agreement": "They agree on its sign, and span 0.15 eV (3% of ωB97M-V's).", "of_which_eV": {"zero-point": 0.04, "spin–orbit": 0.0}}, "the_ion's_relaxation_from_the_neutral's_structure_in_ωB97M-V_eV": -0.14, "the_orbital_that_is_emptied_in_ωB97M-V": {"percent_on": {"Sc 4s": 63, "Sc 3d": 23, "beyond the free atoms' filled and partly filled shells": 12}, "rms_radius_Å": 1.9, "without_that_electron_it_is_a": "singlet"}}, "attachment": {"vertical_electron_affinity": {"eV": {"ωB97M-V": 0.6, "PBE0-D3(BJ)": 0.51, "r²SCAN-D4": 0.43, "B2GP-PLYP-D3(BJ)": 0.57, "CCSD(T)": 0.75}, "agreement": "They agree on its sign, and span 0.32 eV (53% of ωB97M-V's).", "of_which_eV": {"spin–orbit": 0.0}}, "adiabatic_electron_affinity": {"eV": {"ωB97M-V": 0.68, "PBE0-D3(BJ)": 0.57, "r²SCAN-D4": 0.49, "B2GP-PLYP-D3(BJ)": 0.63, "CCSD(T)": 0.82}, "agreement": "They agree on its sign, and span 0.33 eV (49% of ωB97M-V's).", "of_which_eV": {"zero-point": 0.04, "spin–orbit": 0.0}}, "anion's_vertical_detachment_energy": {"eV": {"ωB97M-V": 0.67, "PBE0-D3(BJ)": 0.58, "r²SCAN-D4": 0.49, "B2GP-PLYP-D3(BJ)": 0.64, "CCSD(T)": 0.83}, "agreement": "They agree on its sign, and span 0.34 eV (51% of ωB97M-V's).", "of_which_eV": {"spin–orbit": 0.0}}, "the_ion's_relaxation_from_the_neutral's_structure_in_ωB97M-V_eV": -0.03, "the_extra_electron's_orbital_in_the_relaxed_anion_in_ωB97M-V": {"percent_on": {"Sc 4s": 64, "Sc 3d": 18, "beyond the free atoms' filled and partly filled shells": 16}, "rms_radius_Å": 2.6, "without_that_electron_it_is_a": "doublet"}}, "breaking": {"a_threshold_is": "The least energy that an electron has to bring, for two parts at rest in their lowest forms. An ion can appear later than that, since no barrier or rate of breaking is calculated, and attachment happens only at the molecule's resonances, which aren't calculated either. A negative threshold means that the step gives out energy. To break a bond into neutrals or an ion pair, an electron usually has to excite the molecule first, which can take several eV more than the energy given. Only the breaks that are listed were calculated, and another, such as one within a ligand or the loss of H2 or HX, may need less.", "breaks": [{"parts": [{"species": "Sc(OMe)", "name": "methoxoscandium", "spins": {"Sc(OMe)": "singlet", "Sc(OMe)⁺": "doublet", "Sc(OMe)⁻": "doublet"}, "in_ωB97M-V_eV": {"adiabatic ionisation energy": 6.13, "adiabatic electron affinity": 0.42}}, {"species": "OCH3", "name": "methoxy radical", "spins": {"OCH3": "doublet", "OCH3⁺": "singlet", "OCH3⁻": "singlet"}, "in_ωB97M-V_eV": {"adiabatic ionisation energy, to OCH3⁺ (rearranged)": 7.17, "adiabatic electron affinity": 1.46}, "notes": ["OCH3⁺ has 1 stretched or broken C–H bond (1.89 Å) and 1 new O–H contact at a bonding distance (0.98 Å).", "In the search's def2-SVP, the lowest form with the neutral's bonds is a triplet 3.5 eV higher, which may not be a minimum."]}], "thresholds": [{"bond dissociation energy at 0 K": "Sc(OMe)2 → Sc(OMe) + OCH3", "eV": {"ωB97M-V": 4.48, "PBE0-D3(BJ)": 4.58, "r²SCAN-D4": 4.63, "B2GP-PLYP-D3(BJ)": 4.71, "CCSD(T)": 4.63}, "agreement": "They agree on its sign, and span 0.23 eV (5% of ωB97M-V's).", "of_which_eV": {"zero-point": -0.13, "spin–orbit": 0.0}}, {"dissociative ionisation": "e⁻ + Sc(OMe)2 → Sc(OMe)⁺ + OCH3 + 2 e⁻", "eV": {"ωB97M-V": 10.6, "PBE0-D3(BJ)": 10.62, "r²SCAN-D4": 10.51, "B2GP-PLYP-D3(BJ)": 10.97, "CCSD(T)": 11.18}, "agreement": "They agree on its sign, and span 0.67 eV (6% of ωB97M-V's).", "of_which_eV": {"zero-point": -0.12, "spin–orbit": 0.0}, "dissociation_energy_of_Sc(OMe)2⁺_into_these_in_ωB97M-V_eV": 4.93}, {"dissociative ionisation": "e⁻ + Sc(OMe)2 → Sc(OMe) + OCH3⁺ (rearranged) + 2 e⁻", "eV": {"ωB97M-V": 11.65, "PBE0-D3(BJ)": 11.95, "r²SCAN-D4": 12.07, "B2GP-PLYP-D3(BJ)": 11.88, "CCSD(T)": 11.78}, "agreement": "They agree on its sign, and span 0.42 eV (4% of ωB97M-V's).", "of_which_eV": {"zero-point": -0.02, "spin–orbit": 0.0}, "dissociation_energy_of_Sc(OMe)2⁺_into_these_in_ωB97M-V_eV": 5.98}, {"dissociative attachment": "e⁻ + Sc(OMe)2 → Sc(OMe)⁻ + OCH3", "eV": {"ωB97M-V": 4.05, "PBE0-D3(BJ)": 4.04, "r²SCAN-D4": 4.12, "B2GP-PLYP-D3(BJ)": 4.39, "CCSD(T)": 4.35}, "agreement": "They agree on its sign, and span 0.35 eV (9% of ωB97M-V's).", "of_which_eV": {"zero-point": -0.16, "spin–orbit": 0.0}, "dissociation_energy_of_Sc(OMe)2⁻_into_these_in_ωB97M-V_eV": 4.73}, {"dissociative attachment": "e⁻ + Sc(OMe)2 → Sc(OMe) + OCH3⁻", "eV": {"ωB97M-V": 3.02, "PBE0-D3(BJ)": 3.21, "r²SCAN-D4": 3.24, "B2GP-PLYP-D3(BJ)": 3.21, "CCSD(T)": 3.09}, "agreement": "They agree on its sign, and span 0.22 eV (7% of ωB97M-V's).", "of_which_eV": {"zero-point": -0.16, "spin–orbit": 0.0}, "dissociation_energy_of_Sc(OMe)2⁻_into_these_in_ωB97M-V_eV": 3.69}, {"ion pair": "e⁻ + Sc(OMe)2 → Sc(OMe)⁺ + OCH3⁻ + e⁻", "eV": {"ωB97M-V": 9.14, "PBE0-D3(BJ)": 9.24, "r²SCAN-D4": 9.12, "B2GP-PLYP-D3(BJ)": 9.47, "CCSD(T)": 9.64}, "agreement": "They agree on its sign, and span 0.52 eV (6% of ωB97M-V's).", "of_which_eV": {"zero-point": -0.15, "spin–orbit": 0.0}}]}], "notes": ["In ωB97M-V the lowest dissociative ionisation here is e⁻ + Sc(OMe)2 → Sc(OMe)⁺ + OCH3 + 2 e⁻, at 10.60 eV. It's the lowest in the other methods too.", "In ωB97M-V the lowest dissociative attachment here is e⁻ + Sc(OMe)2 → Sc(OMe) + OCH3⁻, at 3.02 eV. It's the lowest in the other methods too."]}, "structures": [{"species": "Sc(OMe)2", "spin": "doublet", "⟨S²⟩_in_ωB97M-V": 0.75, "in_ωB97X-D3(BJ)": {"parts": [{"part": "Sc", "count": 1, "Hirshfeld_charge_e": 0.55, "Hirshfeld_spin": 0.96}, {"part": "OMe", "count": 2, "distances_Å": {"Sc–O": 1.854}, "Hirshfeld_charge_e": -0.28, "Hirshfeld_spin": 0.02}], "angles_degrees": {"O–Sc–O": [129]}, "zero_point_energy_eV": 2.255, "atoms_Å": "Sc 0.000 0.000 0.000; C 1.559 2.540 -1.245; O 0.816 1.420 -0.870; H 0.905 3.410 -1.378; H 2.081 2.357 -2.191; H 2.307 2.788 -0.482; C 0.505 -0.677 3.116; O 0.172 -0.531 1.768; H -0.385 -0.576 3.747; H 0.943 -1.665 3.300; H 1.233 0.083 3.426"}}, {"species": "Sc(OMe)2⁺", "spin": "singlet", "starts_relaxed": {"by the learned potential": 26, "by DFT": 2}, "in_ωB97X-D3(BJ)": {"parts": [{"part": "Sc", "count": 1, "Hirshfeld_charge_e": 1.23}, {"part": "OMe", "count": 2, "distances_Å": {"Sc–O": 1.791}, "Hirshfeld_charge_e": -0.11}], "angles_degrees": {"O–Sc–O": [120]}, "zero_point_energy_eV": 2.295, "atoms_Å": "Sc 0.000 0.000 0.000; C 1.685 2.509 -1.029; O 0.865 1.383 -0.740; H 1.049 3.349 -1.314; H 2.353 2.260 -1.855; H 2.271 2.773 -0.148; C 0.701 -0.516 3.073; O 0.278 -0.427 1.717; H -0.170 -0.423 3.724; H 1.176 -1.485 3.235; H 1.411 0.284 3.289"}}, {"species": "Sc(OMe)2⁻", "spin": "singlet", "spins_relaxed": ["singlet", "triplet"], "electronic_energies_of_other_low_spins_over_this_one_eV": {"triplet": {"ωB97M-V": 0.74, "PBE0-D3(BJ)": 0.46, "r²SCAN-D4": 0.27, "B2GP-PLYP-D3(BJ)": 0.77}}, "starts_relaxed": {"by the learned potential": 44, "by DFT": 4}, "in_ωB97X-D3(BJ)": {"parts": [{"part": "Sc", "count": 1, "Hirshfeld_charge_e": -0.19}, {"part": "OMe", "count": 2, "distances_Å": {"Sc–O": 1.889}, "Hirshfeld_charge_e": -0.4}], "angles_degrees": {"O–Sc–O": [129]}, "zero_point_energy_eV": 2.214, "atoms_Å": "Sc 0.000 0.000 0.000; C 3.050 0.714 0.873; O 1.807 0.259 0.486; H 3.387 0.223 1.799; H 3.048 1.801 1.058; H 3.809 0.514 0.100; C -2.205 2.386 -0.134; O -1.388 1.275 -0.121; H -1.631 3.318 0.000; H -2.751 2.471 -1.087; H -2.956 2.343 0.671"}}], "notes_on_the_results": {"doubts": ["ωB97M-V is 0.58 eV from CCSD(T) for e⁻ + Sc(OMe)2 → Sc(OMe)⁺ + OCH3 + 2 e⁻ (and over 0.35 eV for 1 more threshold), so the main value is unsure.", "In the reference determinant of CCSD(T), Sc(OMe) is a mixture of spins (⟨S²⟩ is 0.22, against 0.00 for a pure singlet), which makes CCSD(T) and B2GP-PLYP-D3(BJ) less sure."]}, "run_times": ["ωB97X-D3(BJ) relaxations of a neutral species, with its vibrations, and its single points in four functionals and with spin–orbit coupling, and its ions at that structure, its Hartree–Fock orbitals and its dipole in small fields, in PySCF, 3 runs (5 to 11 atoms): 64 to 923 s each on 4 vCPUs (AMD EPYC).", "CCSD(T) in a quadruple-zeta basis, in PySCF, 6 runs (11 atoms): 183 to 1,034 s each on 16 vCPUs (AMD EPYC).", "search over the ions' shapes, conformers and spins, with the learned potential OrbMol-v2, 3 runs (5 to 11 atoms): 20 to 51 s each on 4 vCPUs (AMD EPYC).", "ωB97X-D3(BJ) relaxations of a cation, with its vibrations, and its single points in four functionals and with spin–orbit coupling, in PySCF, 3 runs (5 to 11 atoms): 71 to 639 s each on 4 vCPUs (AMD EPYC).", "ωB97X-D3(BJ) relaxations of an anion, with its vibrations, and its single points in four functionals and with spin–orbit coupling, in PySCF, 3 runs (5 to 11 atoms): 70 to 1,245 s each on 4 vCPUs (AMD EPYC).", "search over shapes, conformers and spins, with the learned potential OrbMol-v2 (6 atoms): 19 s on 4 vCPUs (AMD EPYC).", "CCSD(T) in a quadruple-zeta basis, in PySCF, 3 runs (6 atoms): 122 to 328 s each on 8 vCPUs (AMD EPYC, Intel Xeon).", "CCSD(T) in a quadruple-zeta basis, in PySCF, 3 runs (5 atoms): 11 to 30 s each on 4 vCPUs (AMD EPYC)."]}